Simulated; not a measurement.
{"formula": "PtCu2", "space_group": "C2/m", "property": "optical response and colour of a metal", "method": {"name": "r²SCAN", "program": "dft", "known_error": "In our tests on 21 metals, its reflectance near 633 nm missed the measured one by 4 percentage points in the median, but by 19 to 28 in copper, TiN and AuAl₂, and in an earlier test by 38 in VN."}, "notes": ["The spectrum is that of independent particles, without local fields or spin–orbit coupling. The free electrons' damping isn't calculated, but taken as 0.1 eV. The transitions between bands are smeared by 0.1 eV, and their lifetimes, which would smooth peaks and dips, are left out.", "A reflectance is a flat surface's at normal incidence, and the colour is that of its mirror reflection in daylight. They and ε are means over polarisations. The film is free-standing and has that mean ε, and the sunlight is AM1.5G. The sphere is far smaller than the wavelength, and a value for a range is a mean over photon energy.", "r²SCAN puts the filled d bands of Cu too high, so any transitions from them begin too low, in a true metal by some tenths of an eV.", "The lowest plasmon is taken as the first energy at which ε₁ rises through zero with an ε₂ under 2, or under 5 if that zero is sharp."], "structure": {"cell": {"a": 8.114, "b": 3.79, "c": 5.219, "beta": 105.91}, "sites": [["Pt", "4i", 0.3389, 0, 0.1777], ["Cu", "2a", 0, 0, 0], ["Cu", "2c", 0, 0, 0.5], ["Cu", "4i", 0.331, 0, 0.6648]], "relaxed_in": "r²SCAN", "starting_structure": "a calculated one from the Alexandria database"}, "values": {"unscreened_plasma_energy_of_free_electrons_eV": 5.99, "least_unscreened_plasma_energy_over_polarisations_eV": 5.81, "polarisation_of_plasmon_and_onset": "none, as they are those of the mean ε", "lowest_plasmon_eV": null, "interband_onset_eV": null, "reflectance_percent": {"450 nm": 57, "550 nm": 63, "633 nm": 65, "650 nm": 65}, "permittivity_at_633_nm": {"ε1": -9.8, "ε2": 22}, "interband_ε2": {"0.5 eV": 55, "0.75 eV": 33, "1 eV": 28, "1.25 eV": 26, "1.5 eV": 25, "2 eV": 21, "3 eV": 11, "5 eV": 5.2}, "plasmonic_quality_−ε1/ε2_at_633_nm": 0.43, "colour_CIELAB": {"L*": 83, "a*": 0, "b*": 5, "C*": 5}, "sunlight_absorbed_by_an_opaque_piece_percent": 33, "daylight_through_a_10_nm_film_percent": 23, "width_of_hyperbolic_range_eV": 0.0, "absorption_of_a_small_sphere_in_water_um2_per_um3": {"400 to 700 nm": 17, "700 to 1350 nm": 4.8}, "mean_interband_ε2_from_800_to_2500_nm": 31}, "ground_state": {"method": "r²SCAN", "program": "dft", "energy_above_hull_meV_per_atom": 17, "magnetic_order": "none"}, "notes_on_the_results": {"notes": ["The free electrons' plasma energy is 5.99 eV (6.2 perpendicular to the ab plane, 5.9 along b and 5.8 along a). The mean ε₁ first rises through zero at 5.23 eV, but with an ε₂ of 5.3 that is too damped to count as a plasmon. The mean ε has no plasmon up to 24 eV.", "The mean ε₂ of the transitions between bands is already over 1 at 0.3 eV, the lowest energy that is looked at, so no onset is given.", "The absorption of a small sphere of it in water has no strong, clear peak between 0.5 and 5 eV, but rises to 78 μm² per μm³ by 5 eV. The sphere's plasmon needs ε₁ near −3.5 and a small ε₂.", "From 7.16 eV to 7.96 eV, ε₁ is negative for one polarisation and positive for another, and that is the widest of several such stretches. But to count as hyperbolic it has to be larger in size than ε₂ in both, and no such range is 0.05 eV wide. Within that stretch it comes nearest at 7.53 eV, where ε is −0.18 + 3.7i along b and 0.18 + 3.7i at 21° from a.", "The remaining notes are on the crystal's structure and ground state.", "Another structure of this formula, one from Alexandria in space group I4_1/amd, lies 8 meV per atom below the crystal."]}, "run_times": {"this_property": ["r²SCAN single point with independent-particle optics (6 atoms, 972 k-points, 93 bands, k·p interpolation between the k-points): 3.9 min on 4 vCPUs (Intel Xeon)."]}}